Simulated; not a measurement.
{"formula": "La3OS3", "space_group": "Pnma", "property": "electric field gradients and quadrupole couplings", "method": {"name": "r²SCAN", "program": "dft", "known_error": "In our tests on 74 crystals, none a known magnet or with a U, 83 quadrupole couplings lay typically 10% from the measured ones, but small ones can be far off, and in four salts with nearly degenerate d orbitals Fe's Mössbauer splittings were mostly 1.6 to 3 times too large."}, "notes": ["The gradients are for atoms at rest. Vzz is the tensor's principal value of largest size. A coupling is the size of eQVzz/h, for the isotope's tabulated quadrupole moment Q (Stone, IAEA, INDC(NDS)-0833, 2021). A site's number counts its element's sites in the structure's order.", "The gradients are those of the magnetic state, whose order, uneven filling of the orbitals or slight distortion can give a site a gradient or an asymmetry that the structure's symmetry forbids. Where it makes a site's atoms differ, the largest is given. An NQR line leaves out the hyperfine field of that order, which would split it.", "The remaining notes are on the crystal's structure and ground state.", "r²SCAN can choose the wrong magnetic order, or give one to a crystal that really has none."], "caution": "Some of these results are doubtful; see the notes after them.", "structure": {"cell": {"a": 11.89, "b": 4.118, "c": 13.247}, "sites": [["La", "4c", 0.033, 0.25, 0.1556], ["La", "4c", 0.1078, 0.25, 0.6097], ["La", "4c", 0.2435, 0.25, 0.8727], ["O", "4c", 0.0515, 0.25, 0.8035], ["S", "4c", 0.068, 0.25, 0.3878], ["S", "4c", 0.2708, 0.25, 0.216], ["S", "4c", 0.3529, 0.25, 0.5077]], "relaxed_in": "r²SCAN", "starting_structure": "a calculated one from the Alexandria database"}, "values": {"sites": {"La1": {"Vzz_1e21_V_per_m2": -15.1, "asymmetry": 0.59, "Vzz_axis": "along b", "isotope": "139La", "quadrupole_coupling_size_MHz": 75.1, "highest_NQR_line_MHz": 15.5}, "La2": {"Vzz_1e21_V_per_m2": 5.35, "asymmetry": 0.67, "Vzz_axis": "at 56° to its shortest bond (to O)", "isotope": "139La", "quadrupole_coupling_size_MHz": 26.7, "highest_NQR_line_MHz": 5.44}, "La3": {"Vzz_1e21_V_per_m2": 7.95, "asymmetry": 0.29, "Vzz_axis": "at 81° to its shortest bond (to O)", "isotope": "139La", "quadrupole_coupling_size_MHz": 39.6, "highest_NQR_line_MHz": 8.42}, "O": {"Vzz_1e21_V_per_m2": 1.5, "asymmetry": 0.65, "isotope": "17O", "quadrupole_coupling_size_MHz": 0.931, "highest_NQR_line_MHz": 0.261}, "S1": {"Vzz_1e21_V_per_m2": -1.22, "asymmetry": 0.17, "isotope": "33S", "quadrupole_coupling_size_MHz": 2.04, "highest_NQR_line_MHz": 1.02}, "S2": {"Vzz_1e21_V_per_m2": -1.09, "asymmetry": 0.83, "isotope": "33S", "quadrupole_coupling_size_MHz": 1.82, "highest_NQR_line_MHz": 1.01}, "S3": {"Vzz_1e21_V_per_m2": -0.53, "asymmetry": 0.97, "isotope": "33S", "quadrupole_coupling_size_MHz": 0.897, "highest_NQR_line_MHz": 0.514}}}, "ground_state": {"method": "r²SCAN", "program": "dft", "energy_above_hull_meV_per_atom": 25, "magnetic_order": "antiferromagnetic"}, "notes_on_the_results": {"notes": ["Where the asymmetry is near 1, Vzz's sign and axis say little.", "The remaining notes are on the crystal's structure and ground state.", "In r²SCAN, a gap as narrow as this crystal's is often half the real one, or less."]}, "run_times": {"this_property": ["r²SCAN single point with electric field gradients (28 atoms, 72 k-points, spin-polarised): 75 s on 16 vCPUs (AMD EPYC)."]}}